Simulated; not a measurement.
{"formula": "Ti2Ta3Rh", "space_group": "C2/m", "property": "optical response and colour of a metal", "method": {"name": "r²SCAN", "program": "dft", "known_error": "In our tests on 21 metals, its reflectance near 633 nm missed the measured one by 4 percentage points in the median, but by 19 to 28 in copper, TiN and AuAl₂, and in an earlier test by 38 in VN."}, "notes": ["The spectrum is that of independent particles, without local fields or spin–orbit coupling. The free electrons' damping isn't calculated, but taken as 0.1 eV. The transitions between bands are smeared by 0.1 eV, and their lifetimes, which would smooth peaks and dips, are left out.", "A reflectance is a flat surface's at normal incidence, and the colour is that of its mirror reflection in daylight. They and ε are means over polarisations. The film is free-standing and has that mean ε, and the sunlight is AM1.5G. The sphere is far smaller than the wavelength, and a value for a range is a mean over photon energy.", "The lowest plasmon is taken as the first energy at which ε₁ rises through zero with an ε₂ under 2, or under 5 if that zero is sharp. The strongest peak of energy loss can lie far higher. Over 8 eV ε₁ often grazes zero, so the plasmon can be many eV wide, and another zero could have counted. Its energy hasn't been tested against measurement."], "values": {"unscreened_plasma_energy_of_free_electrons_eV": 3.89, "least_unscreened_plasma_energy_over_polarisations_eV": 2.72, "polarisation_of_plasmon_and_onset": "in the direction in which the crystal conducts best", "lowest_plasmon_eV": 20.28, "interband_onset_eV": null, "reflectance_percent": {"450 nm": 53, "550 nm": 60, "633 nm": 62, "650 nm": 63}, "permittivity_at_633_nm": {"ε1": -5.7, "ε2": 25}, "interband_ε2": {"0.5 eV": 101, "0.75 eV": 65, "1 eV": 49, "1.25 eV": 41, "1.5 eV": 35, "2 eV": 25, "3 eV": 16, "5 eV": 12}, "plasmonic_quality_−ε1/ε2_at_633_nm": 0.22, "colour_CIELAB": {"L*": 82, "a*": 0, "b*": 6, "C*": 6}, "sunlight_absorbed_by_an_opaque_piece_percent": 36, "daylight_through_a_10_nm_film_percent": 20, "width_of_hyperbolic_range_eV": 0.0, "absorption_of_a_small_sphere_in_water_um2_per_um3": {"400 to 700 nm": 14, "700 to 1350 nm": 3.7}, "mean_interband_ε2_from_800_to_2500_nm": 54}, "structure": {"cell": {"a": 10.257, "b": 3.217, "c": 12.96, "beta": 110.31}, "sites": [["Ti", "4i", 0.0049, 0, 0.1313], ["Ti", "4i", 0.3292, 0, 0.4526], ["Ta", "4i", 0.0057, 0, 0.3754], ["Ta", "4i", 0.3303, 0, 0.2118], ["Ta", "4i", 0.3329, 0, 0.9594], ["Rh", "4i", 0.3334, 0, 0.7053]], "relaxed_in": "r²SCAN", "starting_structure": "a calculated one from the Alexandria database"}, "ground_state": {"method": "r²SCAN", "program": "dft", "energy_above_hull_meV_per_atom": 91, "magnetic_order": "none"}, "notes_on_the_results": {"notes": ["The free electrons' plasma energy is 3.89 eV (5.2 along b, 3.4 at 38° from a and 2.7 at 17° from c). The plasmon is given for light polarised in the direction in which the crystal conducts best. That polarisation's ε₁ first rises through zero at 3.43 eV, but with an ε₂ of 14 that is too damped to count as a plasmon. The lowest zero that is sharp, or has little loss, is the plasmon at 20.28 eV.", "For light polarised in the direction in which the crystal conducts best, the ε₂ of the transitions between bands is already over 1 at 0.3 eV, the lowest energy that is looked at, so no onset is given. A clear window, in which it stays under 1 just above the plasmon, is looked for only where the plasmon lies under 5 eV.", "At 633 nm, depending on the polarisation, the reflectance runs from 59 to 67%, a contrast of 8 points.", "The absorption of a small sphere of it in water has no strong, clear peak between 0.5 and 5 eV, but rises to 46 μm² per μm³ by 5 eV. The sphere's plasmon needs ε₁ near −3.5 and a small ε₂.", "From 2.68 eV to 3.86 eV, ε₁ is negative for one polarisation and positive for another. But to count as hyperbolic it has to be larger in size than ε₂ in both, and no such range is 0.05 eV wide. Within that stretch it comes nearest at 3.12 eV, where ε is −1.7 + 14i along b and 1.9 + 15i along a."]}, "run_times": {"this_property": ["r²SCAN single point with independent-particle optics (12 atoms, 405 k-points, 203 bands, k·p interpolation between the k-points): 2.0 min on 16 vCPUs (Intel Xeon)."]}}